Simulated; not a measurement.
{"material": "amorphous Ge₄₀As₁₀Te₄₃S₇", "nominal_atomic_percent": {"As": 10.0, "Ge": 40.0, "S": 7.0, "Te": 43.0}, "how_its_cells_were_made": "A learned potential (a NEP) cooled 6 melts of about 100 atoms (starting temperature 1200 K) at 0.7 K/ps, under 0.3 GPa, and another, PET-MAD, annealed them. VASP, in r²SCAN+rVV10 without spin, then relaxed each glass's atoms and volume at 0 K. The melts were cooled under a load, which was chosen to bring six trial glasses near their measured densities. So fast a quench leaves more disorder than a real glass has, and the composition may really crystallise or unmix.", "cell": "Number 1 of 6. One cell's values scatter about the glass's.", "atoms_in_the_cell": {"As": 10, "Ge": 40, "S": 7, "Te": 43}, "structure": {"method": "A learned potential's quench, last relaxed in r²SCAN+rVV10 by our DFT code.", "cubic_cell_side_angstrom": 14.55, "positions_angstrom": {"As": [[13.17, 6.75, 2.77], [6.68, 4.84, 12.18], [12.29, 8.29, 10.99], [8.24, 13.54, 2.33], [12.69, 2.35, 1.71], [9.31, 0.84, 14.53], [9.69, 6.14, 3.95], [4.88, 10.04, 9.3], [12.35, 1.25, 8.27], [0.06, 7.21, 7.74]], "Ge": [[8.14, 0.15, 4.5], [2.13, 12.34, 2.34], [14.5, 7.45, 10.27], [8.23, 8.7, 12.19], [14.38, 12.86, 4.97], [12.02, 6.05, 4.83], [10.08, 8.48, 3.07], [3.31, 14.54, 10.9], [8.69, 1.98, 9.64], [6.76, 8.85, 5.44], [8.79, 3.64, 11.56], [1.72, 0.83, 3.63], [3.55, 13.66, 3.98], [6.0, 3.08, 13.75], [3.63, 8.44, 2.63], [0.86, 4.6, 5.08], [7.25, 12.09, 12.02], [5.41, 1.39, 10.66], [12.63, 1.55, 12.24], [1.73, 14.0, 7.99], [10.43, 2.57, 13.16], [1.79, 7.88, 13.17], [11.12, 4.94, 8.53], [4.67, 0.06, 6.05], [13.04, 9.72, 12.89], [10.96, 10.83, 14.05], [6.32, 12.68, 6.64], [14.2, 14.4, 9.25], [0.89, 6.63, 3.64], [12.23, 6.81, 7.19], [6.95, 5.31, 7.83], [6.86, 10.03, 0.65], [0.22, 11.38, 12.07], [9.98, 5.58, 10.6], [4.65, 7.46, 6.21], [7.44, 11.24, 2.83], [3.53, 0.38, 0.08], [13.56, 10.57, 7.68], [8.93, 2.56, 1.67], [11.45, 0.21, 0.97]], "S": [[7.44, 12.09, 14.28], [8.45, 13.41, 6.33], [14.31, 0.54, 4.69], [6.88, 0.71, 9.09], [3.09, 12.9, 9.41], [14.33, 8.42, 14.22], [0.09, 11.67, 3.09]], "Te": [[4.57, 7.46, 8.84], [6.78, 0.76, 12.79], [5.05, 4.85, 5.96], [8.67, 6.93, 6.24], [12.45, 13.62, 13.45], [2.23, 8.56, 4.9], [5.67, 9.7, 11.83], [9.73, 10.87, 11.55], [2.44, 3.29, 3.47], [9.89, 2.08, 4.06], [12.94, 3.41, 9.65], [6.73, 3.91, 1.58], [14.16, 2.79, 14.17], [3.71, 12.97, 12.92], [6.29, 1.84, 5.18], [1.61, 9.47, 10.76], [5.06, 0.4, 2.14], [5.17, 4.0, 10.22], [8.23, 7.37, 9.9], [12.99, 3.64, 5.15], [10.92, 4.14, 0.84], [1.11, 5.59, 11.59], [6.1, 7.7, 3.02], [0.96, 1.17, 11.11], [9.2, 3.38, 7.43], [13.14, 12.1, 10.03], [12.26, 12.51, 6.31], [1.1, 14.5, 1.06], [1.92, 12.06, 6.29], [3.39, 10.52, 0.94], [3.06, 1.62, 7.37], [3.39, 2.82, 13.68], [9.27, 8.57, 0.59], [2.44, 6.35, 1.54], [12.56, 9.24, 3.05], [10.5, 0.09, 9.8], [11.64, 6.26, 12.44], [1.55, 5.07, 7.57], [7.18, 10.81, 8.28], [9.17, 10.36, 4.64], [10.75, 12.94, 2.75], [5.34, 11.35, 4.47], [11.24, 9.18, 7.57]]}}, "density": {"method": "The volume that VASP's r²SCAN+rVV10 gave after the learned potential's quench.", "known_error": "It was about 4% under the measured density in 32 chalcogenide glasses and films.", "g_per_cm3": 5.05}, "thermal_conductivity": {"method": "Calculated by the harmonic theory of Allen and Feldman, in r²SCAN+rVV10 without spin, by our plane-wave PAW DFT code. That relaxed the cell's atoms again at its volume, to 0.003 eV/Å, and found its force constants by perturbation theory, at 300 eV and Γ. They were interpolated to 4×4×4 wavevectors. The long-ranged forces of the Born charges are left out in this cell, where the filled and empty levels at that k-point, which may be a defect's, lie within 0.5 eV, and the levels there are smeared by 0.05 eV. A mode's diffusivity sums its couplings to the others by the heat flux, and we gave that sum's delta function a Gaussian's standard deviation of 0.37 meV, which is four spacings of the lower half of the modes. The modes have Bose–Einstein statistics, and the structure is frozen at every temperature. Anharmonicity, the long free paths of sound waves, any electrons' heat and a film's interfaces are left out.", "known_error": "It usually reads low, and it failed its check on changes. For about 35 chalcogenide glasses and films at room temperature, it gave a median of about 0.75 of the measured value, and 0.6 to 1.15 for eight in ten. Most bulk selenides read about 0.7, as did Ge₂Sb₂Te₅, the best-measured film, while one laboratory's films and two Te-rich glasses mostly read high. It followed the changes among bulk Ge–Ga–Se glasses, but among like tellurides it did worse than assuming none. Other temperatures are unchecked, and many such glasses soften or crystallise below 600 K.", "at_300_k_w_per_m_k": 0.135, "along_x_y_and_z_at_300_k_w_per_m_k": [0.136, 0.127, 0.14], "by_temperature_w_per_m_k": {"100 K": 0.124, "150 K": 0.13, "200 K": 0.133, "250 K": 0.134, "300 K": 0.135, "400 K": 0.135, "500 K": 0.136, "600 K": 0.136}}, "run_times": ["r²SCAN+rVV10 relaxation, perturbation theory and Allen–Feldman sums in our DFT code (100 atoms): 683 s on 16 vCPUs (AMD EPYC)."]}